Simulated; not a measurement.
{"formula": "FrAgO", "space_group": "I4/mmm", "property": "spin–orbit splittings at the band edges", "method": {"name": "r²SCAN with spin–orbit coupling", "program": "dft", "known_error": "In our tests on 11 semiconductors with no atom heavier than tellurium, r²SCAN's split-off energies were typically 5% under the measured ones (in Carrier and Wei, arXiv:cond-mat/0403409), while its gaps are usually too narrow, and its spin splittings have had only one test against measurement (Sakano et al., arXiv:1205.3005)."}, "notes": ["The bands, and so the gap, were made self-consistent with spin–orbit coupling, with no atom moved.", "The crystal has an inversion, which with time reversal keeps every level twofold, so no band's spins are split.", "The remaining notes are on the crystal's structure and ground state.", "Nearly all the compounds of Fr from which the hull is built are copies of like elements' compounds, so a missing competing phase is likelier than usual.", "r²SCAN+rVV10 puts Cu's and Ag's filled d levels too high, so such a compound's gap is typically 0.8 to 1.5 eV too narrow, and can close."], "values": {"r²SCAN_gap_without_the_coupling_eV": 1.6, "r²SCAN_gap_with_the_coupling_eV": 1.6, "valence_top_at": "Γ", "conduction_bottom_at": "Γ", "valence_spin_splitting_meV": 0, "valence_spin_splitting_coefficient_α_eV_Å": 0, "conduction_spin_splitting_meV": 0, "conduction_spin_splitting_coefficient_α_eV_Å": 0}, "structure": {"cell": {"a": 10.207, "c": 6.289}, "sites": [["Fr", "8i", 0.2996, 0, 0], ["Ag", "8h", 0.3583, 0.3583, 0], ["O", "8j", 0.2162, 0.5, 0]], "relaxed_in": "r²SCAN+rVV10", "starting_structure": "a guess, made by putting other elements into another crystal's structure, with its cell estimated from like compounds, by learned potentials and a fit to DFT's volumes"}, "ground_state": {"method": "r²SCAN+rVV10", "program": "dft", "energy_above_hull_meV_per_atom": 0, "magnetic_order": "none"}, "notes_on_the_results": {"notes": ["Without the coupling, neither edge is a threefold level that lies clear of the other bands, so no split-off energy is given."]}, "run_times": {"this_property": ["r²SCAN single point, 2 runs (12 atoms): 16 s (32 k-points) and 32 s (160 k-points) on 4 vCPUs (Intel Xeon).", "r²SCAN single point with band energies, 2 runs (12 atoms, 32 k-points): 26 s (bands at 3 k-points) and 31 s (bands at 34 k-points) on 4 vCPUs (Intel Xeon).", "r²SCAN+SOC single point with band energies (12 atoms, 32 k-points, with a search for the band edges over many further k-points): 4.0 min on 16 vCPUs (Intel Xeon).", "Together these used 71 vCPU-minutes."]}}